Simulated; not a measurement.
{"formula": "CsPtUTe3", "space_group": "Cmcm", "property": "magnetic ground state among collinear orders", "method": {"name": "r²SCAN+rVV10", "program": "dft", "known_error": "On compounds of Ce, Yb and the actinides in our tests, it told rightly whether a magnet has a net moment or is an antiferromagnet in 29 of 41, and gave moments to 30 of 43 that have no magnetic order. Its competing phases and elements may have used any of our builds. Put on one zero, their energies agreed within 0.13 meV per atom in nine of ten, but about one magnetic run in fifty ended in another state."}, "notes": ["The moments are spins alone, and a site's is that within a sphere whose radius is about 0.4 of its atom's shortest bond.", "A label such as Te1 counts that element's sites, in the structure's order.", "The values with spin–orbit coupling rest on a further run, with no atom moved and the spins started along c. All the others leave it out. A small change in an actinide's spin doesn't show that the coupling matters little.", "A partly filled 5f shell has several states in r²SCAN, and a calculation can end in one that is up to 0.1 eV per atom above the lowest, with another gap and another ranking of the magnetic orders. In our tests, r²SCAN's volumes for metals with moments on uranium ran from 4% too small to 7% too large.", "The moments on uranium are the spins alone, without the orbital moment, which opposes the spin and is usually as large or larger. The real moments on uranium, and their order, may be quite different, and in many such metals they vanish.", "DFT can miss strong correlation in the 5f bands of uranium, so the real states at the Fermi level may be quite different.", "r²SCAN+rVV10 can give a metal moments that are too large, or that the real one lacks, and can choose the wrong order."], "caution": "Some of these results are doubtful; see the notes after them.", "values": {"magnetic_order": "antiferromagnetic", "kind_of_order_is_decided_in_this_method": false, "net_moment_μB_per_formula_unit": 0.0, "site_moments_μB": {"Pt": [0.13, -0.13], "U": [2.08, -2.08], "Te1": [0.05, -0.05], "Te2": [0.08, -0.08]}, "with_spin_orbit": {"sizes_of_spin_moments_μB": {"U": 1.9}}, "without_it_on_the_same_k_points": {"sizes_of_spin_moments_μB": {"U": 2.09}}, "list_of_orders": [{"order": "the ground state's order (spins opposed in none of the U–U pairs at 4.14 Å, none at 5.58 Å and all at 8.95 Å)", "energy_meV_per_magnetic_atom": -1.0}, {"order": "parallel spins", "energy_meV_per_magnetic_atom": 0}, {"order": "spins opposed in none of the U–U pairs at 4.14 Å, half at 5.58 Å and none at 8.95 Å", "energy_meV_per_magnetic_atom": 7.2}, {"order": "spins opposed in none of the U–U pairs at 4.14 Å, half at 5.58 Å and all at 8.95 Å", "energy_meV_per_magnetic_atom": 7.5}, {"order": "spins opposed in all of the U–U pairs at 4.14 Å, none at 5.58 Å and half at 8.95 Å", "energy_meV_per_magnetic_atom": 71}]}, "structure": {"cell": {"a": 4.143, "b": 17.424, "c": 11.158}, "sites": [["Cs", "4c", 0, 0.2547, 0.25], ["Pt", "4c", 0, 0.5303, 0.25], ["U", "4a", 0, 0, 0], ["Te", "4c", 0, 0.9362, 0.25], ["Te", "8f", 0, 0.3755, 0.5579]], "relaxed_in": "r²SCAN+rVV10", "starting_structure": "a calculated one from the Alexandria database"}, "ground_state": {"method": "r²SCAN+rVV10", "program": "dft", "energy_above_hull_meV_per_atom": 32}, "notes_on_the_results": {"notes": ["By their coarse meshes of k-points, the list's energies can be several meV off.", "The magnetic order is undecided, since the lowest states are too close to rank with confidence. One of them has a net moment of 1.7 μB per formula unit, and the values are for another. Spins are parallel out to 8.29 Å, and opposed in all of the U–U pairs at 8.95 Å and in none at 9.99 Å. The spins form alternating (010) layers, 8.7 Å apart.", "This is the lowest state found from ten collinear starts. The list's distances and energies, per U, are from rougher runs with fewer k-points, on the structure relaxed from parallel spins. With the full k-points, and relaxed only where that promised a gain, this state lies 1.3 meV per U below parallel spins. Relaxing this order promised next to no gain, so its structure is the one to which the parallel start relaxed. The list leaves out further states, from +23 up."]}}